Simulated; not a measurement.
{"series": "Capture at the (+2/+1) level of N on a cation's site, in several hosts", "what_changes": "the host", "about": "These values are gathered from the members' own records, and the series may have further members that aren't given here. A pair of members is compared in the methods that have both. The methods disagree on it if two put it in opposite orders, each by more than any stated margin, and it's otherwise too close to tell if one is within that margin. Signs are counted likewise. A percentage is null where the mean size is within the margin. Agreement between methods doesn't show that they're right.", "quantities": [{"quantity": "the level above the valence band, in eV", "methods_and_checks": ["DFT, in supercells of 120 to 224 sites, with the screened hybrid HSE06, r²SCAN with 1/ε∞ of exact exchange (DD-r²SCAN), the middle-range hybrid HISS and plain r²SCAN. Each has its own band edges and its own curves, along the line between the two charges' minima. A small v is a vacancy. HSE06's levels passed their lab check, missing 55 measured ones, mostly in Si, Ge and GaN, by 0.13 eV on average (10% of the gap), while HISS's and r²SCAN's failed it. HSE06's differences within a host missed by 0.14 eV, nearly their own mean size, its only three in oxides were about 0.4 eV too shallow, and no gate oxide or silicon nitride was checked."], "members": [{"member": "N_Ga in wurtzite GaN", "note": "Its own record has further notes.", "HSE06": 1.03, "DD-r²SCAN": 1.18, "HISS": 1.32, "r²SCAN": 0.42}, {"member": "N_B in bulk hexagonal BN", "note": "It's outside the gap in r²SCAN.", "HSE06": 0.23, "DD-r²SCAN": 0.65, "HISS": 0.39, "r²SCAN": -0.1}, {"member": "N_Al in wurtzite AlN", "note": "Its own record has further notes.", "HSE06": 1.31, "DD-r²SCAN": 1.59, "HISS": 1.62, "r²SCAN": 0.61}, {"member": "N_Si in β-Si₃N₄", "note": "Its own record has further notes. It's outside the gap in r²SCAN.", "HSE06": 0.39, "DD-r²SCAN": 1.05, "HISS": 0.84, "r²SCAN": -0.01}, {"member": "N_B in cubic BN", "note": "Its own record has further notes.", "HSE06": 1.46, "DD-r²SCAN": 1.73, "HISS": 1.83, "r²SCAN": 0.82}], "agreement": {"margin": 0.03, "all methods": {"on_each_member's_sign": {"agree": 3, "disagree": 1, "too_close_to_tell": 1}, "on_each_pair's_order": {"agree": 10, "disagree": 0}}, "DD-r²SCAN against HSE06": {"on_each_member's_sign": {"agree": 5, "disagree": 0}, "on_each_pair's_order": {"agree": 10, "disagree": 0}, "mean_difference": 0.356, "mean_absolute_difference_as_percent_of_the_mean_size": 40.3, "mean_absolute_difference_in_changes_between_members_as_percent_of_their_mean_size": 34.6}, "HISS against HSE06": {"on_each_member's_sign": {"agree": 5, "disagree": 0}, "on_each_pair's_order": {"agree": 10, "disagree": 0}, "mean_difference": 0.316, "mean_absolute_difference_as_percent_of_the_mean_size": 35.7, "mean_absolute_difference_in_changes_between_members_as_percent_of_their_mean_size": 19.5}, "r²SCAN against HSE06": {"on_each_member's_sign": {"agree": 3, "disagree": 1, "too_close_to_tell": 1}, "on_each_pair's_order": {"agree": 10, "disagree": 0}, "mean_difference": -0.536, "mean_absolute_difference_as_percent_of_the_mean_size": 60.6, "mean_absolute_difference_in_changes_between_members_as_percent_of_their_mean_size": 29.0}}}, {"quantity": "the mean of the two charges' relaxation energies, in eV", "methods_and_checks": ["DFT, in supercells of 120 to 224 sites, with the screened hybrid HSE06, r²SCAN with 1/ε∞ of exact exchange (DD-r²SCAN), the middle-range hybrid HISS and plain r²SCAN. Each has its own band edges and its own curves, along the line between the two charges' minima. A small v is a vacancy. These missed their lab check: 20 in HSE06, mostly in GaN, were too large by 0.17 eV on average (53% of their mean), as an offset and not a factor, though changes within a host were good to 28%."], "members": [{"member": "N_Ga in wurtzite GaN", "note": "Its own record has further notes.", "HSE06": 0.86, "DD-r²SCAN": 0.89, "HISS": 1.02, "r²SCAN": 0.73}, {"member": "N_B in bulk hexagonal BN", "HSE06": 0.47, "DD-r²SCAN": 0.53, "r²SCAN": 0.39}, {"member": "N_Al in wurtzite AlN", "note": "Its own record has further notes.", "HSE06": 1.82, "DD-r²SCAN": 1.96, "HISS": 2.24, "r²SCAN": 1.5}, {"member": "N_Si in β-Si₃N₄", "note": "Its own record has further notes. HSE06's, DD-r²SCAN's, HISS's and r²SCAN's rest on an extended curve.", "HSE06": 1.77, "DD-r²SCAN": 1.87, "HISS": 2.02}, {"member": "N_B in cubic BN", "note": "Its own record has further notes.", "HSE06": 2.18, "DD-r²SCAN": 2.28, "HISS": 2.6, "r²SCAN": 1.84}]}, {"quantity": "the classical barrier to capturing a hole, in eV, where the level is in the gap and the curves give one under 2.5", "methods_and_checks": ["DFT, in supercells of 120 to 224 sites, with the screened hybrid HSE06, r²SCAN with 1/ε∞ of exact exchange (DD-r²SCAN), the middle-range hybrid HISS and plain r²SCAN. Each has its own band edges and its own curves, along the line between the two charges' minima. A small v is a vacancy. These missed their lab check: half of 16 in HSE06 were 0.12 to 2.3 eV where the measured activation energy is under 0.09, so a high one doesn't show that the real capture is slow."], "members": [{"member": "N_Ga in wurtzite GaN", "note": "Its own record has further notes.", "HSE06": 0.03, "DD-r²SCAN": 0.08, "HISS": 0.03, "r²SCAN": 0.02}, {"member": "N_B in bulk hexagonal BN", "HSE06": 0.03, "DD-r²SCAN": 0.01, "HISS": 0.01}, {"member": "N_Al in wurtzite AlN", "note": "Its own record has further notes.", "HSE06": 0.04, "HISS": 0.07, "r²SCAN": 0.01}, {"member": "N_Si in β-Si₃N₄", "note": "Its own record has further notes."}, {"member": "N_B in cubic BN", "note": "Its own record has further notes.", "HSE06": 0.0, "DD-r²SCAN": 0.02, "HISS": 0.0, "r²SCAN": 0.06}]}]}